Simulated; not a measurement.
{"material": "amorphous SiO₂/largely crystalline HfO₂ with an oxide layer of 50% Be and 50% La, at 3.6×10¹⁴ cations/cm²", "family": "thinner and thicker dipole layers between amorphous silica and largely crystalline hafnia", "design": {"dopant": "La", "codopant": "Be", "share": 50, "cations": 4}, "added_cations_1e14_per_cm2": {"Be": 1.81, "La": 1.81}, "method": "Learned potentials made this structure. NEP89 quenched the two films, and PET-MAD relaxed them, and then, with every mass set to 25 u, melted the middle of the stack at 5000 K, held it at 3200 K for 4.5 ps, cooled it to 1400 K in 9 ps and then to 100 K, and relaxed it. r²SCAN at 500 eV (PAW, Γ point, dipole correction) then relaxed it for up to 12 steps, towards 0.12 eV/Å. Atoms tagged 0 stayed where the potentials put them, and those tagged 2 moved as one body. The undoped stacks' and crystalline oxides' values were calculated beforehand in the DFT code, with the same PAW files. A threshold shift is the vacuum step of a blank, which is the same stack with a layer of HfO₂, less this stack's. The blank's layer has as many cations as this one. What HSE06 adds to the blank is taken from a blank with eight. No cell was tested for whether bonds still join the silica to the hafnia.", "check_against_measurements": "At this dose the method failed its check. With La, Al and Y, mean shifts from the blank were 0.165 V off, where predicting no shift gives 0.166, though the three came out in the measured order. From the stack with no layer, which wasn't the check's zero, they were 0.05 V off. The measured values were interpolated or scaled from other doses, and the other elements and quantities are unchecked at this one. No measured shift was compared for Be. Measured with La alone, in other stacks: −55 mV for each 10¹⁴/cm² (Suarez-Segovia et al., IEEE Electron Device Letters), and −0.35 V from a cap of unknown dose (Sato et al., VLSI Symposium 2008).", "limits": "There is no silicon channel, gate metal or fixed charge, and the layer was put at the interface by hand. The potentials have no explicit long-range electrostatics. PET-MAD's energies favour large dipoles more than r²SCAN's do, so it probably exaggerates differences between layers. The slab's free faces can set its gap. The melt's height is fixed by an assumed volume for each oxide, which the added thickness mostly repeats.", "note": "This is one small glass. Its step scatters from glass to glass by 0.6 to 1.2 V, depending on the layer, so only the mean of many is a prediction. A state's shares are as the DFT code divides it among the atoms, and another division would give other shares.", "zero_of_the_shifts": "The blank only adds HfO₂ to HfO₂, which should shift nothing, yet its vacuum step lies 0.21 ± 0.05 V from that of the stack with no layer, for an unknown cause. So the zero of these shifts is unsure by about that much, and those from the blank were mostly more negative than the measured ones.", "threshold_shift_of_all_cells_V": {"mean": -0.301, "standard_error": 0.077, "cells": 127, "mean_from_the_stack_with_no_layer": -0.089}, "r2SCAN": {"vacuum_step_hafnia_less_silica_eV": 0.009, "slab_gap_eV": 2.794, "highest_filled_state_shares": {"O": 0.9, "Si": 0.01, "Hf": 0.04, "La": 0.06, "Be": 0.0}, "lowest_empty_state_shares": {"O": 0.53, "Si": 0.45, "Hf": 0.0, "La": 0.0, "Be": 0.02}, "threshold_shift_V": -0.817, "largest_force_left_eV_per_angstrom": 1.221, "dopants": {"Be": {"effective_coordination_number": 2.87, "oxygen_bond_angstrom": 1.585, "share_of_its_oxygens_on_Si": 0.67, "share_of_its_oxygens_on_Hf": 0.33}, "La": {"effective_coordination_number": 3.73, "oxygen_bond_angstrom": 2.305, "share_of_its_oxygens_on_Si": 0.33, "share_of_its_oxygens_on_Hf": 0.78}}, "Si_O_Si_bridges": 43, "oxygens_on_one_Si": 9, "O_O_bonds": 0}, "HSE06_on_that_structure": {"vacuum_step_hafnia_less_silica_eV": -0.084, "slab_gap_eV": 3.803}, "structure_from_the_learned_potentials": {"cell_angstrom": [10.5, 10.5, 28.0], "elements": "O Si Si O O Si Si O O Si O O Si O O O O O Si O O O O O O O O O Si O O Si O O O Si Si O O O Si O O O Si O O Si O O Si Si Si O Si O O O O Si O O Si Si Si O Si Si O O O O Hf Hf O Hf Hf O O O Hf Hf O O O O O O O O O O Hf O O O Hf Hf Hf O O O O O O Hf O Hf O O O O O O O O O Hf Hf Hf O O O Hf O O O Hf O O Hf Hf Hf O O Hf O O Hf O O Hf O Hf O O La La O O Be O Be", "tags": "100010111110100100110000101010101110111100001000010111000110101000100110121112112212122212122221121221112221121211222221211111121211212222111122111111111", "positions_angstrom": [[8.858, 10.104, 12.538], [2.773, 7.508, 6.373], [5.548, 6.995, 7.177], [3.584, 1.217, 8.118], [2.587, 1.54, 10.574], [3.217, 6.475, 8.883], [0.007, 4.648, 10.809], [7.868, 4.688, 16.923], [4.289, 10.057, 10.238], [4.67, 9.947, 11.889], [8.207, 2.537, 9.476], [2.497, 7.604, 7.972], [2.52, 3.186, 11.003], [8.548, 8.969, 6.215], [0.393, 4.509, 6.951], [0.538, 1.102, 12.418], [6.854, 7.806, 7.689], [10.115, 5.268, 9.314], [3.954, 1.002, 9.668], [4.017, 8.546, 12.292], [9.142, 8.653, 8.785], [6.147, 5.694, 6.415], [2.276, 0.732, 5.985], [8.913, 0.657, 7.752], [1.08, 3.506, 10.362], [10.33, 0.14, 5.607], [5.228, 1.935, 10.012], [8.212, 4.478, 7.658], [10.157, 0.175, 13.423], [4.796, 1.503, 5.835], [9.105, 4.076, 11.419], [2.027, 4.667, 6.905], [3.184, 6.844, 10.426], [0.632, 9.427, 13.876], [3.811, 3.934, 10.337], [0.05, 9.358, 9.205], [5.311, 3.555, 9.825], [4.075, 0.69, 12.657], [6.307, 9.921, 12.081], [2.848, 8.497, 15.055], [6.69, 4.342, 7.116], [7.545, 0.778, 5.491], [4.416, 7.71, 6.22], [2.776, 3.269, 6.495], [7.633, 0.254, 11.704], [5.593, 3.934, 8.258], [2.401, 5.958, 5.937], [9.656, 5.201, 7.767], [9.346, 6.672, 7.156], [7.612, 1.876, 11.959], [8.824, 0.057, 6.22], [2.049, 5.145, 13.103], [1.727, 9.624, 15.057], [0.658, 9.796, 10.541], [1.202, 10.078, 6.313], [2.55, 5.073, 8.393], [4.798, 6.534, 8.537], [0.769, 5.434, 12.027], [5.707, 6.626, 11.823], [6.364, 1.635, 6.248], [6.524, 4.02, 10.79], [6.475, 1.238, 7.831], [7.881, 3.129, 10.965], [3.366, 1.736, 6.602], [7.773, 1.135, 8.814], [0.888, 9.844, 7.903], [4.169, 6.991, 11.788], [8.456, 7.984, 7.481], [6.737, 3.186, 6.003], [3.28, 6.104, 12.793], [7.775, 0.089, 10.055], [1.851, 8.677, 5.719], [4.25, 3.406, 18.324], [4.366, 2.157, 22.083], [2.531, 3.578, 12.575], [7.701, 3.402, 18.397], [0.842, 8.327, 18.256], [2.615, 1.009, 22.507], [9.584, 7.24, 18.42], [7.833, 9.796, 16.775], [2.613, 10.075, 20.98], [6.118, 10.073, 20.978], [7.76, 7.215, 16.547], [4.366, 3.41, 20.501], [4.208, 4.898, 16.876], [6.118, 8.7, 22.448], [9.616, 8.7, 22.459], [7.877, 8.662, 20.496], [0.739, 7.139, 16.534], [2.614, 6.262, 22.508], [9.207, 6.021, 14.572], [4.366, 0.686, 20.692], [9.613, 4.82, 20.984], [7.865, 5.938, 20.688], [6.117, 1.008, 22.506], [5.939, 2.17, 18.318], [7.867, 8.382, 18.293], [4.365, 7.408, 22.08], [9.472, 6.001, 16.465], [0.858, 8.662, 20.496], [7.868, 3.412, 20.499], [6.092, 5.537, 14.926], [6.129, 9.832, 18.819], [6.036, 4.629, 18.804], [0.865, 0.689, 20.691], [2.612, 4.821, 20.986], [4.364, 5.935, 20.693], [0.923, 3.372, 18.448], [0.687, 4.631, 16.904], [6.117, 3.45, 22.454], [2.637, 2.133, 18.844], [7.868, 0.689, 20.688], [2.568, 9.811, 18.827], [6.143, 7.28, 18.604], [0.864, 3.411, 20.504], [2.611, 8.701, 22.448], [6.116, 6.26, 22.506], [7.868, 2.156, 22.081], [6.116, 4.822, 20.983], [2.304, 5.804, 16.654], [4.367, 8.66, 20.496], [8.226, 1.768, 17.357], [0.965, 9.7, 16.595], [6.075, 5.919, 16.895], [5.981, 1.198, 15.226], [9.718, 9.829, 18.668], [9.583, 4.123, 18.932], [7.867, 7.408, 22.079], [2.391, 0.615, 15.173], [9.611, 3.448, 22.458], [9.576, 0.438, 16.804], [2.53, 0.772, 17.35], [0.862, 7.409, 22.08], [2.52, 4.67, 18.782], [9.612, 6.256, 22.508], [9.616, 10.07, 20.981], [9.615, 1.005, 22.509], [0.863, 5.936, 20.692], [4.464, 8.453, 18.378], [9.651, 0.784, 14.82], [4.834, 7.564, 16.474], [6.28, 0.638, 17.048], [2.615, 3.451, 22.459], [0.865, 2.155, 22.086], [4.346, 9.958, 16.867], [0.615, 1.683, 17.375], [7.27, 6.732, 13.718], [4.178, 2.15, 14.428], [3.821, 2.214, 16.701], [1.958, 5.127, 14.685], [1.294, 0.598, 11.26], [2.69, 7.326, 18.144], [4.103, 8.719, 15.836]]}, "structure_after_r2SCAN": {"cell_angstrom": [10.5, 10.5, 28.0], "elements": "O Si Si O O Si Si O O Si O O Si O O O O O Si O O O O O O O O O Si O O Si O O O Si Si O O O Si O O O Si O O Si O O Si Si Si O Si O O O O Si O O Si Si Si O Si Si O O O O Hf Hf O Hf Hf O O O Hf Hf O O O O O O O O O O Hf O O O Hf Hf Hf O O O O O O Hf O Hf O O O O O O O O O Hf Hf Hf O O O Hf O O O Hf O O Hf Hf Hf O O Hf O O Hf O O Hf O Hf O O La La O O Be O Be", "tags": "100010111110100100110000101010101110111100001000010111000110101000100110121112112212122212122221121221112221121211222221211111121211212222111122111111111", "positions_angstrom": [[8.346, 9.84, 12.262], [2.773, 7.508, 6.373], [5.548, 6.995, 7.177], [3.584, 1.217, 8.118], [2.582, 1.565, 10.455], [3.217, 6.475, 8.883], [-0.043, 4.569, 10.764], [6.809, 3.634, 16.623], [4.066, 9.953, 10.118], [4.186, 9.77, 11.776], [8.286, 2.474, 9.505], [2.497, 7.604, 7.972], [2.475, 3.128, 10.882], [8.548, 8.969, 6.215], [0.393, 4.509, 6.951], [0.182, 0.642, 12.552], [6.854, 7.806, 7.689], [10.115, 5.268, 9.314], [3.884, 0.978, 9.654], [3.9, 8.31, 12.301], [9.142, 8.653, 8.785], [6.147, 5.694, 6.415], [2.276, 0.732, 5.985], [8.913, 0.657, 7.752], [1.037, 3.474, 10.253], [10.33, 0.14, 5.607], [5.178, 1.89, 10.02], [8.212, 4.478, 7.658], [9.587, -0.282, 13.261], [4.796, 1.503, 5.835], [9.08, 3.992, 11.408], [2.027, 4.667, 6.905], [3.033, 6.747, 10.427], [-0.228, 8.762, 13.556], [3.792, 3.945, 10.319], [0.05, 9.358, 9.205], [5.277, 3.516, 9.819], [2.959, 0.172, 12.38], [5.72, 10.235, 12.07], [1.798, 7.564, 14.707], [6.69, 4.342, 7.116], [7.545, 0.778, 5.491], [4.416, 7.71, 6.22], [2.776, 3.269, 6.495], [7.188, 0.24, 11.6], [5.593, 3.934, 8.258], [2.401, 5.958, 5.937], [9.656, 5.201, 7.767], [9.346, 6.672, 7.156], [7.49, 1.821, 11.938], [8.824, 0.057, 6.22], [1.865, 4.88, 13.094], [0.763, 8.744, 14.823], [0.756, 9.565, 10.568], [1.202, 10.078, 6.313], [2.55, 5.073, 8.393], [4.798, 6.534, 8.537], [0.681, 5.324, 12.002], [5.441, 6.296, 11.784], [6.364, 1.635, 6.248], [6.524, 3.963, 10.747], [6.475, 1.238, 7.831], [7.856, 3.06, 10.967], [3.366, 1.736, 6.602], [7.773, 1.135, 8.814], [0.888, 9.844, 7.903], [3.944, 6.752, 11.805], [8.456, 7.984, 7.481], [6.737, 3.186, 6.003], [3.055, 5.928, 12.87], [7.408, 0.069, 9.971], [1.851, 8.677, 5.719], [3.329, 2.28, 18.152], [3.338, 1.206, 21.817], [2.421, 3.387, 12.481], [6.706, 2.408, 18.149], [-0.221, 7.344, 18.052], [1.587, 0.058, 22.241], [8.526, 6.267, 18.2], [6.773, 8.831, 16.441], [1.585, 9.124, 20.714], [5.09, 9.122, 20.712], [6.761, 6.182, 16.307], [3.338, 2.459, 20.236], [3.309, 3.468, 16.502], [5.09, 7.749, 22.182], [8.588, 7.748, 22.194], [6.849, 7.711, 20.231], [-0.175, 6.055, 16.477], [1.586, 5.31, 22.243], [8.487, 4.972, 14.571], [3.338, -0.266, 20.426], [8.585, 3.868, 20.718], [6.837, 4.987, 20.423], [5.089, 0.057, 22.24], [5.055, 1.13, 18.259], [6.816, 7.444, 17.99], [3.337, 6.457, 21.814], [8.588, 4.842, 16.478], [-0.17, 7.711, 20.231], [6.84, 2.461, 20.234], [5.166, 4.75, 14.653], [5.101, 8.858, 18.562], [5.026, 3.639, 18.55], [-0.163, -0.262, 20.425], [1.584, 3.87, 20.721], [3.336, 4.984, 20.428], [-0.074, 2.418, 18.167], [-0.128, 3.546, 16.54], [5.089, 2.499, 22.188], [1.587, 1.217, 18.546], [6.84, -0.262, 20.422], [1.574, 8.846, 18.565], [5.103, 6.312, 18.216], [-0.163, 2.459, 20.238], [1.584, 7.75, 22.182], [5.088, 5.309, 22.241], [6.84, 1.204, 21.816], [5.088, 3.871, 20.718], [1.524, 4.885, 16.637], [3.339, 7.709, 20.231], [7.195, 0.804, 17.068], [-0.072, 8.686, 16.313], [5.084, 4.851, 16.609], [5.067, 0.39, 14.932], [8.655, 8.849, 18.386], [8.588, 3.318, 18.56], [6.839, 6.457, 21.814], [1.467, -0.295, 15.072], [8.583, 2.496, 22.192], [8.516, -0.518, 16.522], [1.423, -0.249, 17.181], [-0.166, 6.458, 21.815], [1.586, 3.708, 18.507], [8.584, 5.305, 22.243], [8.588, 9.119, 20.716], [8.588, 0.054, 22.243], [-0.165, 4.985, 20.427], [3.426, 7.43, 18.156], [8.92, 0.12, 14.66], [3.275, 6.116, 16.365], [5.151, -0.296, 16.772], [1.588, 2.499, 22.193], [-0.163, 1.204, 21.82], [3.522, 8.67, 16.489], [-0.457, 0.652, 17.27], [6.71, 5.98, 13.792], [3.204, 1.451, 14.527], [3.178, 0.747, 16.739], [1.524, 4.569, 14.582], [1.45, 0.072, 11.816], [1.604, 6.349, 18.22], [2.989, 7.468, 15.604]]}, "run_times": ["melt and quench of 2 cells with the learned potential PET-MAD, 64 runs (153 atoms): 1,815 to 4,744 s each on 4 vCPUs (AMD EPYC, Intel Xeon).", "r²SCAN relaxation, 127 runs (153 atoms): 96 to 649 s each on 16 vCPUs (AMD EPYC, Intel Xeon).", "HSE06 single point, 4 runs (153 atoms): 370 to 755 s each on 16 vCPUs (AMD EPYC, Intel Xeon)."]}